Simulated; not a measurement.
{"formula": "CaLa2Ag6", "space_group": "P6/mmm", "property": "plasma frequency and Fermi velocity", "method": {"name": "r²SCAN", "program": "The DFT code and BoltzTraP2 26.3.1", "known_error": "In our tests on 28 metals, its plasma frequencies missed the measured ones by 13% in the median and were mostly too high, most of all in the magnets Fe and FeSn, at 1.7 and 2.6 times the measured."}, "notes": ["BoltzTraP2 interpolated the bands from 3600 irreducible k-points. The sums over the Fermi surface are at 300 K, without spin–orbit coupling. The plasma frequency is Drude's, unscreened. All electrons are taken to have one mean free path λ, which isn't calculated. Correlations that make electrons heavier are left out."], "values": {"plasma_frequency_eV": 4.28, "rms_fermi_velocity_1e5_m_per_s": 4.85, "resistivity_times_mean_free_path_1e-16_ohm_m2": 14.0, "lowest_plasma_frequency_eV": 3.77, "highest_plasma_frequency_eV": 4.51, "resistivity_times_mean_free_path_along_best_axis_1e-16_ohm_m2": 13.1, "resistivity_times_mean_free_path_along_worst_axis_1e-16_ohm_m2": 16.3}, "structure": {"cell": {"a": 8.269, "c": 3.706}, "sites": [["Ca", "1a", 0, 0, 0], ["La", "2c", "1/3", "2/3", 0], ["Ag", "6k", 0.3315, 0, 0.5]], "relaxed_in": "r²SCAN", "starting_structure": "a calculated one from the Alexandria database"}, "ground_state": {"method": "r²SCAN", "program": "dft", "energy_above_hull_meV_per_atom": 23, "magnetic_order": "none"}, "notes_on_the_results": {"notes": ["The plasma frequency is 4.51 eV in the ab plane and 3.77 along c, with a root mean square of 4.28. On their own k-mesh, these sums have 0.73 states per eV and atom at the Fermi level.", "The resistivity times λ is 13.1 × 10⁻¹⁶ Ω m² in the ab plane and 16.3 along c, with a harmonic mean of 14.0."]}, "run_times": {"this_property": ["r²SCAN single point with band energies (9 atoms, 275 k-points, bands at 49 k-points): 20 s on 4 vCPUs (AMD EPYC).", "r²SCAN single point with band energies, 14 runs (9 atoms, 275 k-points): from 12 s (bands at 100 k-points) to 44 s (bands at 900 k-points) on 16 vCPUs (AMD EPYC), summing to 4.9 min.", "BoltzTraP2, band interpolation and Boltzmann transport, 5 runs (9 atoms): from 4 s (7 bands, 49 irreducible k-points) to 21 s (7 bands, 1,300 irreducible k-points) on 4 vCPUs (AMD EPYC), summing to 44 s.", "BoltzTraP2, band interpolation and Boltzmann transport (9 atoms, 7 bands, 3,600 irreducible k-points): 88 s on 32 vCPUs (AMD EPYC).", "Together these used 2.2 vCPU-hours."]}}